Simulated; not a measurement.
{"material": "K₀.₅Ag₀.₅NbO₃/K₀.₅Na₀.₅Nb₀.₂₅Sb₀.₇₅O₃ on NaNbO₃(001)", "family": "junctions of perovskite oxides", "design": {"substrate": "NaNbO3", "face": "001", "first": "K0.5Ag0.5NbO3", "second": "K0.5Na0.5Nb0.25Sb0.75O3"}, "junction": "K₀.₅Ag₀.₅NbO₃/K₀.₅Na₀.₅Nb₀.₂₅Sb₀.₇₅O₃ on NaNbO₃(001)", "structure": "perovskite", "substrate": "NaNbO₃", "face": "(001)", "method": {"program": "dft", "version": "0.2.0 for most permittivities and relaxations of superlattices", "settings": "PAW at 520 eV. Each layer is relaxed in r²SCAN as a strained bulk crystal. Its band edges are those of a dielectric-dependent hybrid, which is PBE0 with its share of exact exchange set once to the inverse of the layer's electronic permittivity in r²SCAN. r²SCAN adds the shifts from a finer k-mesh and from spin–orbit coupling. The potentials at the atoms of an r²SCAN superlattice line up the two layers, whose middles are held while the interfaces relax, and the barriers are the mean of its two interfaces'."}, "check_against_measurements": {"summary": "The barrier for holes was compared with five measured junctions (Schafranek et al., 2011; Treske et al., 2015; Baniecki et al., 2017; Kim et al., 2019; Hoffmann et al., 2026), which are too few for a verdict. Two of the five are photoemission values that their authors think 0.3 and 0.4 eV too small, and two more junctions were left out since laboratories disagree. Its mean error was 0.58 eV in a value, more than the measured values' mean size of 0.34 eV, and 0.43 eV in a change between two junctions, which beats predicting no change (0.73 eV) only through one of the five. Two barriers calculated as 1.1 eV were measured as 0.16 and 0.30 eV, and one calculated as −0.54 eV as 0.15 eV. HSE06, which hadn't been chosen beforehand, did better on the same five, with 0.37 eV in a value and 0.16 eV in a change. The barrier for electrons did worse than predicting no change, with a mean error of 1.2 eV on six junctions, whose values were derived from valence offsets and gaps, or from tunnelling fits that their authors call underestimates (Kim et al., 2017 and 2019; Cho et al., 2021). Alloys and the gaps are unchecked.", "properties": {"barrier for holes": {"bar": "missed, with too few cases, an error in a change of 0.43 eV, against a bar of 0.35 and 0.73 for predicting no change, and an error in a value of 0.58 eV, against a bar of 0.17", "least_change_taken_as_resolved": "0.75 eV"}}, "failed": {"barrier for electrons": "an error in a change of 0.83 eV, against a bar of 0.13 and 0.27 for predicting no change"}}, "warnings": "An alloy is one small ordered cell, the interfaces are undoped, and the atoms don't vibrate. Whether a layer could be grown, or would relax its strain, separate or take another structure, is untested. Each bulk layer keeps a centre of inversion, so a ferroelectric is calculated unpolarised. The superlattice's free planes can polarise. In five junctions with a titanate, barring their moves in the plane changed the r²SCAN line-up by up to 0.05 eV. Relaxed in the DFT code's r²SCAN, eleven alloys' lattice constants lay from 0.1% below to 0.8% above the interpolated ones, so an alloy's strains can be out by that much. Two B cations in equal amounts are in rock-salt order, whose gap may be far from a random alloy's. The layers share an AO plane at one interface and a BO₂ plane at the other, and the barriers are the mean of the two. Those planes leave no charge even where the cations' valences differ, so any electron gas is left out.", "definitions": "The barrier for electrons is the second layer's conduction edge less the first's, and that for holes is the first's valence edge less the second's. Of the four methods, the last is the result, and the only one that the check against measurements speaks of. The substrate only sets the lattice in the plane. Strain is positive under tension, against a lattice that in an alloy is interpolated linearly between calculated ones.", "barriers_from_the_first_layer_into_the_second_eV": {"r²SCAN": {"electrons": 0.312, "holes": 0.534}, "HSE06": {"electrons": 0.269, "holes": 0.568}, "dielectric-dependent hybrid": {"electrons": 0.465, "holes": 1.086}, "that hybrid with spin–orbit coupling": {"electrons": 0.472, "holes": 1.129}}, "calculated_alignment": "straddling (type I)", "layers": [{"material": "K₀.₅Ag₀.₅NbO₃", "is_an_ordered_model_of_an_alloy": true, "strains_along_the_cell_vectors_in_the_plane_percent": [-1.98, -1.98], "principal_strains_in_the_plane_percent": [-1.98, -1.98], "strain_along_the_growth_percent": 1.23, "mean_bonds_A": {"Nb–O": 1.98}, "mean_B_O_B_angles_degrees": {"in the plane": 163.6, "across the plane": 168.1}, "electronic_permittivity_r2scan": 6.33, "share_of_exact_exchange": 0.158, "orbitals_of_the_edges_r2scan": {"valence": {"O 2p": 0.468, "Ag 4d": 0.53}, "conduction": {"Nb 4d": 1.0}}, "gap_eV": {"r²SCAN": 1.609, "HSE06": 2.596, "dielectric-dependent hybrid": 2.54, "that hybrid with spin–orbit coupling": 2.497}, "structure_before_relaxing_A": {"symbols": ["O", "O", "O", "O", "O", "O", "O", "O", "O", "O", "O", "O", "Nb", "Nb", "Nb", "Nb", "K", "Ag", "K", "Ag"], "cell": [[5.492, 0.0, 0.0], [0.0, 5.492, 0.0], [0.0, 0.0, 8.019707]], "positions": [[1.2357, 1.5103, -0.200489], [3.9817, 1.2357, 0.200489], [1.5103, 4.2563, -0.200489], [4.2563, 3.9817, 0.200489], [0.274606, 0.0, 2.004927], [2.471394, 2.746, 2.004927], [1.2357, 1.5103, 4.210342], [3.9817, 1.2357, 3.809365], [1.5103, 4.2563, 4.210342], [4.2563, 3.9817, 3.809365], [-0.274606, 0.0, 6.014781], [3.020606, 2.746, 6.014781], [0.0, 0.0, 0.0], [2.746, 2.746, 0.0], [0.0, 0.0, 4.009854], [2.746, 2.746, 4.009854], [2.746, 0.0, 2.004927], [0.0, 2.746, 2.004927], [2.746, 0.0, 6.014781], [0.0, 2.746, 6.014781]]}, "structure_after_relaxing_A": {"symbols": ["O", "O", "O", "O", "O", "O", "O", "O", "O", "O", "O", "O", "Nb", "Nb", "Nb", "Nb", "K", "Ag", "K", "Ag"], "cell": [[5.492, 0.0, 0.0], [0.0, 5.492, 0.0], [0.0, 0.0, 8.021256]], "positions": [[1.206793, 1.539212, 7.797917], [3.951365, 1.205368, -4.2e-05], [1.540635, 4.286632, 8.021297], [4.285207, 3.952788, 0.223338], [0.105918, 0.179819, 2.005314], [2.56627, 2.640052, 2.005314], [1.206793, 1.539212, 4.233966], [3.951365, 1.205368, 4.010669], [1.540635, 4.286632, 4.010586], [4.285207, 3.952788, 3.787289], [5.386082, -0.179819, 6.015942], [2.92573, 2.851948, 6.015942], [-0.0, 0.0, -0.0], [2.746, 2.746, -0.0], [-0.0, 0.0, 4.010628], [2.746, 2.746, 4.010628], [2.78153, -0.035525, 2.005314], [0.025245, 2.720723, 2.005314], [2.71047, 0.035525, 6.015942], [-0.025245, 2.771277, 6.015942]]}}, {"material": "K₀.₅Na₀.₅Nb₀.₂₅Sb₀.₇₅O₃", "is_an_ordered_model_of_an_alloy": true, "strains_along_the_cell_vectors_in_the_plane_percent": [-0.69, -0.69], "principal_strains_in_the_plane_percent": [-0.69, -0.69], "strain_along_the_growth_percent": 1.0, "mean_bonds_A": {"Nb–O": 1.969, "Sb–O": 1.973}, "mean_B_O_B_angles_degrees": {"in the plane": 164.2, "across the plane": 166.1}, "electronic_permittivity_r2scan": 4.15, "share_of_exact_exchange": 0.241, "orbitals_of_the_edges_r2scan": {"valence": {"O 2p": 0.998}, "conduction": {"O 2s": 0.183, "O 2p": 0.328, "Nb 5s": 0.019, "Nb 4d": 0.013, "Sb 5s": 0.424, "K 4s": 0.014, "Na 3s": 0.013}}, "gap_eV": {"r²SCAN": 2.455, "HSE06": 3.433, "dielectric-dependent hybrid": 4.091, "that hybrid with spin–orbit coupling": 4.098}, "structure_before_relaxing_A": {"symbols": ["O", "O", "O", "O", "O", "O", "O", "O", "O", "O", "O", "O", "Nb", "Sb", "Sb", "Sb", "K", "Na", "K", "Na"], "cell": [[5.492, 0.0, 0.0], [0.0, 5.492, 0.0], [0.0, 0.0, 7.853424]], "positions": [[1.2357, 1.5103, -0.196326], [3.9817, 1.2357, 0.196326], [1.5103, 4.2563, -0.196326], [4.2563, 3.9817, 0.196326], [0.274614, 0.0, 1.963356], [2.471386, 2.746, 1.963356], [1.2357, 1.5103, 4.123038], [3.9817, 1.2357, 3.730386], [1.5103, 4.2563, 4.123038], [4.2563, 3.9817, 3.730386], [-0.274614, 0.0, 5.890068], [3.020614, 2.746, 5.890068], [0.0, 0.0, 0.0], [2.746, 2.746, 0.0], [0.0, 0.0, 3.926712], [2.746, 2.746, 3.926712], [2.746, 0.0, 1.963356], [0.0, 2.746, 1.963356], [2.746, 0.0, 5.890068], [0.0, 2.746, 5.890068]]}, "structure_after_relaxing_A": {"symbols": ["O", "O", "O", "O", "O", "O", "O", "O", "O", "O", "O", "O", "Nb", "Sb", "Sb", "Sb", "K", "Na", "K", "Na"], "cell": [[5.492, 0.0, 0.0], [0.0, 5.492, 0.0], [-0.002843, 0.008305, 7.89958]], "positions": [[1.243352, 1.518178, 7.692004], [4.020951, 1.277066, 0.036877], [1.468205, 4.223239, 7.862703], [4.245804, 3.982128, 0.207576], [0.128722, 0.15522, 1.980628], [2.483953, 2.64476, 1.979196], [1.151974, 1.599858, 4.201464], [3.935123, 1.196422, 3.903267], [1.554033, 4.303884, 3.996313], [4.337182, 3.900447, 3.698116], [5.360434, -0.146915, 5.918952], [3.005203, 2.855545, 5.920384], [-0.0, -0.0, 0.0], [2.746, 2.746, -0.0], [-0.001422, 0.004153, 3.94979], [2.744578, 2.750153, 3.94979], [2.769831, -0.045329, 1.955679], [0.037985, 2.694301, 1.974051], [2.719326, 0.053634, 5.943901], [-0.040828, 2.806004, 5.925529]]}}], "superlattice": {"thicknesses_A": {"K₀.₅Ag₀.₅NbO₃": 22.1, "K₀.₅Na₀.₅Nb₀.₂₅Sb₀.₇₅O₃": 25.7}, "atoms_held": [1, 3, 6, 8, 11, 14, 17, 20, 23, 26, 29, 31, 34, 36, 39, 42, 45, 48, 51, 53, 56, 59, 63, 66, 70, 73, 76, 79, 82, 85, 89, 92, 95, 98, 102, 105, 108, 111, 115, 118], "structure_before_relaxing_A": {"symbols": ["O", "O", "O", "O", "O", "O", "O", "O", "O", "O", "O", "O", "O", "O", "O", "O", "O", "O", "O", "O", "O", "O", "O", "O", "O", "O", "O", "O", "O", "O", "O", "O", "O", "Nb", "Nb", "Nb", "Nb", "Nb", "Nb", "Nb", "Nb", "Nb", "Nb", "Nb", "K", "K", "K", "Ag", "Ag", "Ag", "K", "K", "Ag", "Ag", "Ag", "O", "O", "O", "O", "O", "O", "O", "O", "O", "O", "O", "O", "O", "O", "O", "O", "O", "O", "O", "O", "O", "O", "O", "O", "O", "O", "O", "O", "O", "O", "O", "O", "O", "O", "O", "O", "O", "O", "O", "Nb", "Nb", "Nb", "Sb", "Sb", "Sb", "Sb", "Sb", "Sb", "Sb", "Sb", "Sb", "Sb", "K", "K", "K", "Na", "Na", "Na", "K", "K", "K", "K", "Na", "Na", "Na"], "cell": [[5.492, 0.0, 0.0], [0.0, 5.492, 0.0], [-0.00924, 0.026991, 47.732089]], "positions": [[1.197553, 1.566203, 47.50875], [1.206793, 1.539212, 7.797917], [1.206793, 1.539212, 15.819173], [3.951365, 1.205368, 8.021214], [3.951365, 1.205368, 16.04247], [1.540635, 4.286632, 4.1e-05], [1.540635, 4.286632, 8.021297], [1.540635, 4.286632, 16.042553], [4.285207, 3.952788, 8.244594], [4.285207, 3.952788, 16.26585], [0.105918, 0.179819, 2.005314], [0.105918, 0.179819, 10.02657], [0.105918, 0.179819, 18.047826], [2.56627, 2.640052, 2.005314], [2.56627, 2.640052, 10.02657], [2.56627, 2.640052, 18.047826], [1.206793, 1.539212, 4.233966], [1.206793, 1.539212, 12.255222], [1.206793, 1.539212, 20.276478], [3.951365, 1.205368, 4.010669], [3.951365, 1.205368, 12.031925], [3.951365, 1.205368, 20.053181], [1.540635, 4.286632, 4.010586], [1.540635, 4.286632, 12.031842], [1.540635, 4.286632, 20.053098], [4.285207, 3.952788, 3.787289], [4.285207, 3.952788, 11.808545], [4.285207, 3.952788, 19.829801], [5.386082, 5.312181, 6.015942], [5.386082, 5.312181, 14.037198], [2.92573, 2.851948, 6.015942], [2.92573, 2.851948, 14.037198], [2.92573, 2.851948, 22.058454], [0.0, -0.0, 0.0], [0.0, 5.492, 8.021256], [0.0, 5.492, 16.042512], [2.746, 2.746, 8.021256], [2.746, 2.746, 16.042512], [0.0, 5.492, 4.010628], [0.0, 5.492, 12.031884], [0.0, 5.492, 20.05314], [2.746, 2.746, 4.010628], [2.746, 2.746, 12.031884], [2.746, 2.746, 20.05314], [2.78153, 5.456475, 2.005314], [2.78153, 5.456475, 10.02657], [2.78153, 5.456475, 18.047826], [0.025245, 2.720723, 2.005314], [0.025245, 2.720723, 10.02657], [0.025245, 2.720723, 18.047826], [2.71047, 0.035525, 6.015942], [2.71047, 0.035525, 14.037198], [5.466755, 2.771277, 6.015942], [5.466755, 2.771277, 14.037198], [5.466755, 2.771277, 22.058454], [1.245485, 1.511949, 23.825773], [1.242642, 1.520254, 31.725353], [1.239799, 1.528559, 39.624933], [4.020241, 1.279142, 24.070226], [4.017398, 1.287447, 31.969806], [4.014555, 1.295752, 39.869386], [4.020951, 1.277066, 0.036877], [1.470338, 4.21701, 23.996472], [1.467495, 4.225315, 31.896052], [1.464652, 4.23362, 39.795632], [4.245094, 3.984204, 24.240925], [4.242251, 3.992509, 32.140505], [4.239408, 4.000814, 40.040085], [4.245804, 3.982128, 0.207576], [0.128012, 0.157296, 26.013977], [0.125169, 0.165601, 33.913557], [0.122326, 0.173906, 41.813137], [2.483243, 2.646836, 26.012545], [2.4804, 2.655141, 33.912125], [2.477557, 2.663446, 41.811705], [1.151264, 1.601934, 28.234813], [1.148421, 1.610239, 36.134393], [1.145578, 1.618544, 44.033973], [3.934413, 1.198498, 27.936616], [3.93157, 1.206803, 35.836196], [3.928727, 1.215108, 43.735776], [1.553323, 4.30596, 28.029662], [1.55048, 4.314265, 35.929242], [1.547637, 4.32257, 43.828822], [4.336472, 3.902523, 27.731465], [4.333629, 3.910828, 35.631045], [4.330786, 3.919133, 43.530625], [5.362567, 5.338856, 22.052721], [5.359724, 5.347161, 29.952301], [5.356881, 5.355466, 37.851881], [5.354038, 5.363771, 45.751461], [3.004493, 2.857621, 29.953733], [3.00165, 2.865926, 37.853313], [2.998807, 2.874231, 45.752893], [-0.00071, 5.494076, 24.033349], [-0.003553, 5.502381, 31.932929], [-0.006396, 5.510686, 39.832509], [2.74529, 2.748076, 24.033349], [2.742447, 2.756381, 31.932929], [2.739604, 2.764686, 39.832509], [2.746, 2.746, 0.0], [-0.002132, 5.498229, 27.983139], [-0.004975, 5.506534, 35.882719], [-0.007818, 5.514839, 43.782299], [2.743868, 2.752229, 27.983139], [2.741025, 2.760534, 35.882719], [2.738182, 2.768839, 43.782299], [2.769121, 5.448747, 25.989028], [2.766278, 5.457052, 33.888608], [2.763435, 5.465357, 41.788188], [0.037275, 2.696377, 26.0074], [0.034432, 2.704682, 33.90698], [0.031589, 2.712987, 41.80656], [2.721459, 0.047405, 22.07767], [2.718616, 0.05571, 29.97725], [2.715773, 0.064015, 37.87683], [2.71293, 0.07232, 45.77641], [5.450462, 2.80808, 29.958878], [5.447619, 2.816385, 37.858458], [5.444776, 2.82469, 45.758038]]}, "structure_after_relaxing_A": {"symbols": ["O", "O", "O", "O", "O", "O", "O", "O", "O", "O", "O", "O", "O", "O", "O", "O", "O", "O", "O", "O", "O", "O", "O", "O", "O", "O", "O", "O", "O", "O", "O", "O", "O", "Nb", "Nb", "Nb", "Nb", "Nb", "Nb", "Nb", "Nb", "Nb", "Nb", "Nb", "K", "K", "K", "Ag", "Ag", "Ag", "K", "K", "Ag", "Ag", "Ag", "O", "O", "O", "O", "O", "O", "O", "O", "O", "O", "O", "O", "O", "O", "O", "O", "O", "O", "O", "O", "O", "O", "O", "O", "O", "O", "O", "O", "O", "O", "O", "O", "O", "O", "O", "O", "O", "O", "O", "Nb", "Nb", "Nb", "Sb", "Sb", "Sb", "Sb", "Sb", "Sb", "Sb", "Sb", "Sb", "Sb", "K", "K", "K", "Na", "Na", "Na", "K", "K", "K", "K", "Na", "Na", "Na"], "cell": [[5.492, 0.0, 0.0], [0.0, 5.492, 0.0], [-0.00924, 0.026991, 47.732089]], "positions": [[1.229791, 1.544872, 47.517091], [1.206793, 1.539212, 7.797917], [1.207155, 1.539335, 15.815885], [3.951365, 1.205368, 8.021214], [3.950118, 1.206261, 16.041584], [1.495089, 4.241504, -0.014977], [1.540635, 4.286632, 8.021297], [1.539399, 4.285042, 16.038709], [4.285207, 3.952788, 8.244594], [4.282544, 3.953277, 16.263576], [0.109139, 0.158821, 2.011091], [0.105918, 0.179819, 10.02657], [0.108113, 0.177745, 18.038301], [2.552437, 2.647986, 2.002446], [2.56627, 2.640052, 10.02657], [2.563999, 2.642612, 18.049376], [1.207209, 1.539479, 4.232849], [1.206793, 1.539212, 12.255222], [1.211339, 1.532548, 20.257339], [3.951988, 1.208578, 4.005945], [3.951365, 1.205368, 12.031925], [3.951571, 1.204216, 20.033897], [1.540631, 4.288965, 4.020746], [1.540635, 4.286632, 12.031842], [1.537354, 4.282216, 20.05152], [4.281362, 3.957479, 3.800918], [4.285207, 3.952788, 11.808545], [4.282564, 3.953845, 19.818596], [5.385257, 5.315397, 6.020244], [5.386082, 5.312181, 14.037198], [2.923539, 2.848845, 6.00935], [2.92573, 2.851948, 14.037198], [2.944131, 2.84678, 22.049781], [0.002557, 0.006988, 0.009636], [0.0, 5.492, 8.021256], [-0.000723, 5.492081, 16.041005], [2.746, 2.746, 8.021256], [2.745268, 2.746289, 16.038924], [2.1e-05, 5.492885, 4.010874], [0.0, 5.492, 12.031884], [-0.000961, 5.490303, 20.04414], [2.74446, 2.748716, 4.009839], [2.746, 2.746, 12.031884], [2.746817, 2.742964, 20.04507], [2.77551, 5.456394, 2.002776], [2.78153, 5.456475, 10.02657], [2.778591, 5.455425, 18.042959], [0.011527, 2.719622, 2.013952], [0.025245, 2.720723, 10.02657], [0.02334, 2.72097, 18.042344], [2.711987, 0.036543, 6.015201], [2.71047, 0.035525, 14.037198], [5.467671, 2.77131, 6.01575], [5.466755, 2.771277, 14.037198], [5.478099, 2.769971, 22.038313], [1.230551, 1.52085, 23.829416], [1.242642, 1.520254, 31.725353], [1.239252, 1.52991, 39.626555], [3.994609, 1.250947, 24.06719], [4.017398, 1.287447, 31.969806], [4.013934, 1.294553, 39.868541], [3.997447, 1.251998, 0.027326], [1.495168, 4.24331, 24.019413], [1.467495, 4.225315, 31.896052], [1.466273, 4.235114, 39.798792], [4.252853, 3.973613, 24.268599], [4.242251, 3.992509, 32.140505], [4.241345, 4.000046, 40.041024], [4.258257, 3.974526, 0.215404], [0.125593, 0.165016, 26.022414], [0.125169, 0.165601, 33.913557], [0.120289, 0.176276, 41.816091], [2.479911, 2.638096, 26.016199], [2.4804, 2.655141, 33.912125], [2.481959, 2.66159, 41.813924], [1.152416, 1.600151, 28.243031], [1.148421, 1.610239, 36.134393], [1.145718, 1.619449, 44.03791], [3.935415, 1.20036, 27.94493], [3.93157, 1.206803, 35.836196], [3.929112, 1.216161, 43.745418], [1.549934, 4.30196, 28.033773], [1.55048, 4.314265, 35.929242], [1.548466, 4.322789, 43.824608], [4.333668, 3.902986, 27.732582], [4.333629, 3.910828, 35.631045], [4.331055, 3.918509, 43.534828], [5.377869, 5.331314, 22.041823], [5.358577, 5.345252, 29.95433], [5.356881, 5.355466, 37.851881], [5.359963, 5.355838, 45.75522], [3.006064, 2.859524, 29.956277], [3.00165, 2.865926, 37.853313], [2.994353, 2.882099, 45.761465], [-0.004762, 5.48409, 24.038735], [-0.003553, 5.502381, 31.932929], [-0.005949, 5.511199, 39.833448], [2.746834, 2.747069, 24.038174], [2.742447, 2.756381, 31.932929], [2.740476, 2.76489, 39.833576], [2.742875, 2.745296, 0.010993], [-0.00302, 5.497924, 27.986992], [-0.004975, 5.506534, 35.882719], [-0.007498, 5.514724, 43.786387], [2.74318, 2.751133, 27.987396], [2.741025, 2.760534, 35.882719], [2.737937, 2.769431, 43.786454], [2.768577, 5.447897, 26.003484], [2.766278, 5.457052, 33.888608], [2.765204, 5.466302, 41.790602], [0.03908, 2.688071, 26.022627], [0.034432, 2.704682, 33.90698], [0.033588, 2.714561, 41.808851], [2.714653, 0.036862, 22.048951], [2.718299, 0.055092, 29.979419], [2.715773, 0.064015, 37.87683], [2.711427, 0.071367, 45.775204], [5.450332, 2.809399, 29.961687], [5.447619, 2.816385, 37.858458], [5.438796, 2.828512, 45.752632]]}}, "run_times": ["r²SCAN relaxation of a strained layer in the DFT code, 4 runs (20 atoms): 37 to 89 s each on 16 vCPUs (Intel Xeon).", "r²SCAN bands and permittivity of a strained layer in the DFT code, 2 runs (20 atoms): 55 to 177 s each on 16 vCPUs (Intel Xeon).", "r²SCAN, HSE06, dielectric-dependent hybrid and spin–orbit levels of a strained layer in the DFT code, 2 runs (20 atoms): 124 to 136 s each on 16 vCPUs (AMD EPYC, Intel Xeon).", "r²SCAN relaxation of the superlattice (120 atoms): 214 s on 16 vCPUs (Intel Xeon)."]}